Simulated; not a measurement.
{"formula": "C13H12Cl2O5", "space_group": "P2_1", "property": "Bader charges", "method": {"name": "r²SCAN+rVV10, with Bader's analysis of the density", "program": "our DFT code", "known_error": "In our tests on over 100 crystals, our DFT code's and VASP's mean charges of an element differed by 0.01 e in the median, and by about 0.3 e at most, in perchlorates, where our DFT code's match a calculation with all the electrons."}, "notes": ["Sites are numbered by element in the order of the structure's list, and are given only where an element's atoms differ by 0.05 e or more.", "A Bader charge is not an oxidation state: in a salt it's usually smaller, and in an alloy it also counts how the atoms share the space.", "Our own script averages the atoms' charges, and gives any maximum of the density on a bond between two like atoms of a non-metal or metalloid to those atoms.", "The remaining notes are on the crystal's structure and ground state.", "In a crystal of molecules, the gap in r²SCAN+rVV10 was typically 35 to 45% narrower than by G₀W₀ in our tests."], "values": {"mean_charges_e": {"C": 0.33, "H": 0.18, "O": -1.19, "Cl": -0.26}, "charges_of_unlike_sites_e": {"C1": 0.58, "C2": 0.21, "C3": 0.01, "C4": 0.07, "C5": 0.4, "C6": 0.01, "C7": 0.56, "C8": 0.01, "C9": 0.0, "C10": 0.4, "C11": 0.56, "C12": 0.0, "C13": 1.49, "H1": 0.08, "H2": 0.61, "H3": 0.07, "H4": 0.06, "H5": 0.18, "H6": 0.1, "H7": 0.65, "H8": 0.1, "H9": 0.08, "H10": 0.06, "H11": 0.06, "H12": 0.08, "O1": -1.16, "O2": -1.21, "O3": -1.24, "O4": -1.17, "O5": -1.16}, "mean_basin_volumes_Å3": {"C": 8.6, "H": 5.3, "O": 15.1, "Cl": 30.0}}, "structure": {"cell": {"a": 9.368, "b": 6.53, "c": 10.441, "beta": 100.68}, "sites": [["C", "2a", 0.0169, 0, 0.3338], ["C", "2a", 0.1069, 0.4897, 0.7843], ["C", "2a", 0.1654, 0.9927, 0.2949], ["C", "2a", 0.2913, 0.986, 0.5338], ["C", "2a", 0.2911, 0.9903, 0.405], ["C", "2a", 0.304, 0.4864, 0.2055], ["C", "2a", 0.3089, 0.494, 0.3383], ["C", "2a", 0.4254, 0.9854, 0.6255], ["C", "2a", 0.4307, 0.9785, 0.7597], ["C", "2a", 0.4547, 0.9705, 0.0309], ["C", "2a", 0.4344, 0.4786, 0.1571], ["C", "2a", 0.4447, 0.4919, 0.4251], ["C", "2a", 0.4493, 0.4941, 0.5623], ["H", "2a", 0.0029, 0.8663, 0.3937], ["H", "2a", 0.0462, 0.2906, 0.3759], ["H", "2a", 0.1719, 0.8567, 0.2347], ["H", "2a", 0.1781, 0.1244, 0.2328], ["H", "2a", 0.2113, 0.507, 0.7549], ["H", "2a", 0.1892, 0.9834, 0.568], ["H", "2a", 0.2126, 0.5136, 0.4813], ["H", "2a", 0.2009, 0.4881, 0.1383], ["H", "2a", 0.3304, 0.9734, 0.7968], ["H", "2a", 0.389, 0.8353, 1], ["H", "2a", 0.3903, 0.1085, 0.0045], ["H", "2a", 0.4944, 0.9663, 0.1356], ["O", "2a", -0.0043, 0.1758, 0.407], ["O", "2a", 0.1839, 0.5052, 0.3846], ["O", "2a", 0.3422, 0.4965, 0.6154], ["O", "2a", 0.4183, 0.9931, 0.3573], ["O", "2a", 0.4175, 0.4727, 0.0267], ["Cl", "2a", 0.0932, 0.6952, 0.8955], ["Cl", "2a", 0.1074, 0.2466, 0.8624]], "relaxed_in": "r²SCAN+rVV10", "starting_structure": "a measured one from the Crystallography Open Database"}, "ground_state": {"method": "r²SCAN+rVV10", "program": "our DFT code", "energy_above_hull_meV_per_atom": 246, "magnetic_order": "none"}, "notes_on_the_results": {"notes": ["The remaining notes are on the crystal's structure and ground state.", "Its volume ends 6% smaller than in the measured structure from which it began. The calculation leaves out thermal and zero-point expansion."]}, "run_times": {"this_property": ["Our DFT code, r²SCAN+rVV10 single point with Bader charges (64 atoms, 60 k-points): 62 s on 16 vCPUs (Intel Xeon)."]}}